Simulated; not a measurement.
{"formula": "SrLaSbTe", "space_group": "R3m", "property": "point defect", "of": {"defect": "Te vacancy"}, "method": {"name": "r²SCAN+rVV10 supercell at one k-point, searched from several starting structures in PBEsol, corrected for its size, and set against HSE06's band edges", "program": "VASP 6.6.1, with our DFT code for the band edges and the permittivity, and pydefect 0.10.1 for the correction", "known_error": "Seven anion vacancies' levels were 0.6 eV from measured ones on average; formation energies were 0.5 eV off for Schottky and Frenkel pairs, nearly all in halides, and a like calculation of neutral oxygen vacancies was 0.8 eV off."}, "notes": ["Charges from +2 to 0 were calculated, in a supercell of 48 atoms whose images lie 12.4 Å apart. There, at one mean-value k-point, away from Γ, VASP relaxed six defect structures with PBEsol, and then, with r²SCAN+rVV10, the best at each charge that the defect held. A relaxation stops, often at its first step in the second functional, once it is predicted to gain under 4 meV more in the first or 8 meV in the second, and that gain is counted. One that runs out of steps may have up to 50 meV left. The size correction (after Kumagai and Oba) uses a static permittivity of 14.7 to 19.0 by axis.", "The remaining notes are on the crystal's structure and ground state.", "Without spin–orbit coupling, a narrow gap in r²SCAN+rVV10 of a compound of Sb, Te, Hg or Tl can be too wide as well as too narrow.", "With spin–orbit coupling a gap in r²SCAN+rVV10 is usually too narrow, so it needn't be nearer the real one than the gap without."], "caution": "Some of these results are doubtful; see the notes after them.", "structure": {"cell": {"a": 4.674, "c": 22.954}, "sites": [["Sr", "3a", 0, 0, 0], ["La", "3a", 0, 0, 0.4928], ["Sb", "3a", 0, 0, 0.7514], ["Te", "3a", 0, 0, 0.2448]], "relaxed_in": "r²SCAN+rVV10", "starting_structure": "a calculated one from the Alexandria database"}, "values": {"host_band_gap_eV": 0.91, "stable_charges": [2, 1, 0], "further_charges_may_be_stable": true, "transition_levels": [{"charges": "+2/+1", "above_valence_band_eV": 0.44, "below_conduction_band_eV": 0.47}, {"charges": "+1/0", "above_valence_band_eV": null, "below_conduction_band_eV": null}], "formation_energy_with_fermi_level_at_valence_band_top_eV": {"+2": -0.51, "+1": -0.07, "0": null}, "formation_energy_with_fermi_level_in_mid_gap_eV": 0.38, "growth_for_these_energies": {"favours_the_defect": "most", "chemical_potentials_from_elements_at_0_K_eV": {"Te": -3.6}, "in_equilibrium_with": ["the phases into which the crystal would decompose, in its place", "solid LaSb from the Materials Project", "solid SrTe from the Materials Project", "solid Sr₃LaSb₃ (structure by analogy)", "solid La₆Sb₅Te from Alexandria"]}, "opposite_growth": {"chemical_potentials_from_elements_at_0_K_eV": {"Te": -1.44}, "in_equilibrium_with": ["the phases into which the crystal would decompose, in its place", "solid LaSb from the Materials Project", "solid LaSbTe from the Materials Project"], "adds_to_formation_energy_eV": 2.16}, "unpaired_electrons": {"+2": 0, "+1": 1}, "capture_of_a_carrier": {"charge_before": 2, "captures": "electron", "zero_phonon_line_eV": 0.47, "relaxation_energy_eV": 0.23, "mean_phonon_energy_meV": 13, "huang_rhys_factor": 18.4, "classical_barrier_to_nonradiative_capture_eV": 0.06, "emission_peak_if_radiative_eV": null, "emission_width_at_300_K_eV": null}}, "ground_state": {"method": "r²SCAN+rVV10", "program": "our DFT code", "energy_above_hull_meV_per_atom": 66, "magnetic_order": "none"}, "notes_on_the_results": {"notes": ["Aligned by the mean electrostatic potential, HSE06's valence-band top lies 0.13 eV below r²SCAN+rVV10's, and its conduction-band bottom 0.06 eV above r²SCAN+rVV10's, whose gap is 0.73 eV with the supercell's settings. These values leave out spin–orbit coupling, which narrows the ground state's gap by 0.20 eV. Unless it is said below, a deep level stays put while those edges move, so its depth changes by that edge's shift.", "The level (+1/0) isn't given: a further electron may well be held like the one before it, but this method can't show how deeply. It isn't known whether the defect can turn negative.", "At a charge of +2, its 3 nearest La (at first 3.34 Å away) move about 0.2 Å outwards, and its 3 nearest Sr (at first 3.38 Å away) move about 0.15 Å outwards. At a charge of +1, with one unpaired electron and 62% of the atoms' spin on three La and three Sr, its 3 nearest La (at first 3.34 Å away) move about 0.05 Å outwards, and its 3 nearest Sr (at first 3.38 Å away) move about 0.05 Å outwards.", "These energies put the crystal 66 meV per atom above its competing phases of other formulas, so it is taken as level with them, which narrows the chemical potentials' range or fixes them.", "At a charge of +2 the defect can capture an electron from the conduction-band bottom, which frees 0.47 eV. The atoms then move, by 4.1 amu^½ Å in mass-weighted distance, and give 0.23 eV to phonons, so the emission peaks at 0.24 eV. Of that relaxation, 0.08 eV is the correction for the cell's size, mostly for the ions' polarisation beyond it. The motion and its forces are only those within the cell. By the forces that set off that motion, the phonons' mean energy is 13 meV, and so the Huang–Rhys factor is 18. That makes the band 0.13 eV wide at half its height in the cold, and 0.26 eV at 300 K. The two states' parabolas cross 0.06 eV up, which is the classical barrier to capture without light. Any error in HSE06's gap passes into these energies. Stiff modes rule the phonons' mean energy, so the Huang–Rhys factor is a lower bound. By these energies so much of what the capture frees goes to phonons that it would hardly give light, so its peak and width are only for information. In our tests in GaN, this method's emission peaks were 0.15 to 0.9 eV too low.", "Much of the conduction-band bottom lies on La, whose 4f levels r²SCAN+rVV10 misplaces, so the defect's levels are less sure than usual.", "These numbers aren't settled, and are only for information. With the Fermi level at the valence-band top, the formation energy came out at 0.82 eV or less at a charge of 0. A bound isn't a run's energy, but that of the next charge with a weakly bound carrier added.", "With the Fermi level less than 0.26 eV above the valence-band top its energy is below zero, so it would form until it had pushed the Fermi level back. No growth is in equilibrium with so unstable a crystal. Its own atoms' chemical potentials are on average 0.07 eV higher than those that are used, and one element's may be many times that, which would shift the formation energies, but not the levels."]}, "run_times": {"this_property": ["Our DFT code, r²SCAN single point, 2 runs (4 atoms): 5 s (64 k-points) and 9 s (256 k-points) on 4 vCPUs (AMD EPYC).", "Our DFT code, r²SCAN single point with band energies, 3 runs (4 atoms): from 6 s (108 k-points, bands at 4 k-points) to 13 s (196 k-points, bands at 98 k-points) on 4 vCPUs (AMD EPYC), summing to 27 s.", "Our DFT code, HSE06 single point (4 atoms, 108 k-points): 15 s on 16 vCPUs (AMD EPYC).", "Our DFT code, r²SCAN DFPT Γ-point phonons, permittivity and Born charges with their ground state (4 atoms, 196 k-points, further k-points of its own for the field's response): 38 s on 16 vCPUs (AMD EPYC).", "pydefect, finite-size charge corrections, 7 runs: 2 to 4 s each on 4 vCPUs (AMD EPYC), summing to 19 s.", "Its runs, timed or not, include those on the perfect crystal, and any on an element, but not those behind its hull of competing phases."]}}